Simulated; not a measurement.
{"material": "P6/mmm TaB₂(10-12) on Fm-3m TaN(100)", "family": "joints between two conductors", "design": {"substrate": "TaN Fm-3m", "film": "TaB2", "fit": 1}, "method": "One abrupt interface between two stoichiometric slabs in vacuum, at 0 K, with the film strained to the substrate. Indices are on the axes of each space group's standard setting. Each crystal was relaxed beforehand in r²SCAN+rVV10 in VASP. The learned potential PET-MAD ranked its faces and endings, and with D3 chose the arrangement, and but for magnetic metals and some other magnets set the film's thinning and inner displacements and each slab's far face, which DFT holds as they are. r²SCAN+rVV10 in our DFT code (PAW, 480 eV, dipole correction) relaxed up to 6 Å on each side of the interface, and the same atoms of each slab alone, for up to three pairs of endings. The values are those of the pair with the highest work of separation less the cost of its two cuts, which is the potential's less what the bare slabs gain in DFT.", "check_against_measurements": {"summary": "The works were compared with published values for 30 pairs. The 6 pairs of solid elements, whose values rest on estimated surface energies, were 0.27 J/m² off (root mean square), but the 24 of a metal on a carbide, nitride or boride, mostly measured as liquid drops and then raised by 28% (the median by which the solid metals' calculated surface energies exceed their liquids' measured surface tensions), were 1.3 J/m² too high on average, and their differences hardly beat predicting none (1.15 against 1.26 J/m²). The work functions of 41 faces, nearly all of elements, were 0.31 eV off, and 0.11 eV too low on average. Works between other compounds, and the distance, are unchecked. About a fifth of the library was added after this comparison: most of its magnets, ordered alloys and semimetals, every crystal of over 24 atoms, and those with Pr, Nd or a noble gas.", "properties": {"work of separation": {"bar": "missed, with an error in a change of 1.18 J/m², against a bar of 0.45 and 1.44 for predicting no change", "least_change_taken_as_resolved": "1.45 J/m²"}, "contact potential": {"bar": "missed, with an error in a change of 0.41 eV, against a bar of 0.30 and 0.82 for predicting no change", "least_change_taken_as_resolved": "0.45 eV"}}}, "warnings": ["Nothing tests how far the two crystals would react in time, or whether this interface could be grown. Other faces, endings or oxygen contents can give very different values."], "substrate": {"formula": "TaN", "space_group": "Fm-3m", "lattice_lengths_A": [4.389, 4.389, 4.389], "face": "(100)", "cells_in_the_ending": 1, "outer_planes_before_relaxing": "TaN, TaN at 2.2 Å", "on_the_relaxed_bare_face": "each element's outermost atom lies at a depth of 0.0 Å for N and 0.4 Å for Ta", "bare_work_function_eV": 3.13}, "film": {"formula": "TaB2", "space_group": "P6/mmm", "lattice_lengths_A": [3.082, 3.082, 3.31], "face": "(10-12)", "cells_in_the_ending": 1, "outer_planes_before_relaxing": "Ta, B at 0.5 Å, B at 0.9 Å, Ta at 1.4 Å", "on_the_relaxed_bare_face": "each element's outermost atom lies at a depth of 0.0 Å for Ta and 0.2 Å for B", "note": "The lattice lengths are the unstrained crystal's, and the bare levels the strained film's.", "bare_work_function_eV": 4.07}, "fit": "1 cell of TaB₂(10-12) on 2 of TaN(100), with [1-210] along [011], in 19.3 Å² and 48 atoms; the film is strained by +0.7% and −1.2% in the plane and +0.1% along its normal", "values": {"work_of_separation_J_per_m2": 4.07, "shortest_distance_across_A": 2.16, "contact_potential_eV": 0.94}, "standard_errors": {}, "definitions": {"work_of_separation_J_per_m2": "The energy to part the interface into two relaxed slabs, with the film still strained.", "shortest_distance_across_A": "The shortest distance between an atom of the substrate and one of the film.", "contact_potential_eV": "The film's work function less the substrate's, on the bare faces that join."}, "search": ["the learned potential PET-MAD, with D3's dispersion, relaxed 32 placings of 2 pairs of endings, and has a work of separation of 4.36 J/m² for this one", "TaN ends, before relaxing and in one cell of its face, in TaN, TaN at 2.2 Å", "TaB₂ ends, before relaxing and in one cell of its face, in Ta, B at 0.5 Å, B at 0.9 Å, Ta at 1.4 Å"], "other_endings": ["in the same DFT with TaB₂ ending in B, B at 0.5 Å, Ta at 0.9 Å, B at 1.4 Å, which ranks 1.12 J/m² behind: contact potential +1.89 eV and work of separation 2.97 J/m², with a bare work function of 5.02 eV for TaB₂ and B–Ta nearest across (its joined cell's furthest atom, of Ta, moved 0.63 Å)"], "bonding": "shortest distance across 2.16 Å (Ta–N, the film's atom first); contacts within 1.17 times their covalent radii and 0.7 Å of both atoms' shortest: Ta–N 5.2 per nm² at 2.16 Å, B–Ta 15.6 per nm² at 2.37–2.41 Å, Ta–Ta 5.2 per nm² at 3.57 Å", "structure": {"cell_A": [[3.103, 0.0, 0.0], [0.0, 6.206, 0.0], [0.0, 0.0, 38.4]], "symbols": "Ta N Ta N Ta N Ta N Ta N Ta N Ta N Ta N Ta N Ta N Ta N Ta N B B Ta B B Ta B B Ta B B Ta B B Ta B B Ta B B Ta B B Ta", "substrate_atoms": 24, "positions_from_the_learned_potential_A": [[1.27, 1.45, 7.63], [2.83, 6.11, 7.27], [2.87, 6.13, 9.56], [1.31, 1.48, 9.81], [1.26, 1.46, 12.03], [2.8, 6.11, 11.81], [2.9, 6.2, 14.03], [1.36, 1.49, 14.32], [1.34, 1.52, 16.59], [2.9, 6.13, 16.25], [2.9, 5.98, 19.27], [1.34, 1.35, 18.63], [1.27, 4.55, 7.63], [2.83, 3.0, 7.27], [2.87, 3.02, 9.56], [1.31, 4.58, 9.81], [1.26, 4.57, 12.03], [2.8, 3.01, 11.81], [2.91, 3.02, 14.02], [1.36, 4.62, 14.22], [1.34, 4.51, 16.41], [2.89, 2.98, 16.28], [2.89, 3.15, 18.61], [1.35, 4.72, 18.43], [1.35, 3.78, 31.13], [2.9, 3.0, 30.88], [2.9, 5.24, 30.29], [2.9, 1.45, 30.07], [1.35, 0.72, 29.61], [1.35, 3.03, 28.94], [1.35, 5.42, 28.51], [2.9, 4.64, 28.05], [2.9, 0.79, 27.61], [2.9, 3.13, 27.11], [1.35, 2.37, 26.65], [1.35, 4.73, 26.2], [1.35, 0.89, 25.73], [2.9, 0.14, 25.26], [2.9, 2.51, 24.8], [2.9, 4.86, 24.31], [1.35, 4.12, 23.85], [1.35, 0.26, 23.38], [1.35, 2.63, 22.95], [2.9, 1.86, 22.49], [2.9, 4.19, 21.95], [2.9, 0.34, 21.54], [1.35, 5.78, 21.09], [1.35, 1.89, 20.74]], "relaxed_positions_A": [[1.27, 1.45, 7.63], [2.83, 6.11, 7.27], [2.87, 6.13, 9.56], [1.31, 1.48, 9.81], [1.26, 1.46, 12.03], [2.8, 6.11, 11.81], [2.93, 6.23, 14.02], [1.39, 1.53, 14.31], [1.35, 1.56, 16.56], [2.92, 6.17, 16.3], [2.91, 5.97, 19.22], [1.36, 1.32, 18.62], [1.27, 4.55, 7.63], [2.83, 3.0, 7.27], [2.87, 3.02, 9.56], [1.31, 4.58, 9.81], [1.26, 4.57, 12.03], [2.8, 3.01, 11.81], [2.95, 3.05, 14.0], [1.39, 4.65, 14.22], [1.35, 4.53, 16.4], [2.91, 3.03, 16.26], [2.91, 3.12, 18.55], [1.36, 4.69, 18.45], [1.36, 3.81, 31.11], [2.91, 3.02, 30.86], [2.91, 5.27, 30.28], [2.91, 1.48, 30.06], [1.35, 0.75, 29.59], [1.35, 3.06, 28.92], [1.35, 5.45, 28.49], [2.91, 4.67, 28.03], [2.91, 0.82, 27.59], [2.91, 3.15, 27.1], [1.35, 2.4, 26.64], [1.35, 4.76, 26.19], [1.35, 0.91, 25.72], [2.91, 0.16, 25.25], [2.91, 2.52, 24.79], [2.91, 4.87, 24.3], [1.36, 4.14, 23.82], [1.36, 0.27, 23.38], [1.36, 2.64, 22.92], [2.91, 1.88, 22.46], [2.91, 4.22, 21.94], [2.91, 0.35, 21.52], [1.36, 5.78, 21.06], [1.36, 1.89, 20.7]], "largest_force_eV_per_A": 0.064}, "run_times": ["structure search with the learned potential PET-MAD and D3 (48 atoms): 149 s on 16 vCPUs (AMD EPYC).", "r²SCAN+rVV10 relaxation of a slab in our DFT code, 5 runs (24 to 48 atoms): 40 to 262 s each on 16 vCPUs (AMD EPYC).", "r²SCAN+rVV10 single point of a slab in our DFT code, 5 runs (24 to 48 atoms): 13 to 84 s each on 16 vCPUs (AMD EPYC)."]}